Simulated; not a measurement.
{"formula": "Sr2GaSnP", "space_group": "P2_1/m", "property": "orbital make-up of the electronic states", "method": {"name": "r²SCAN+rVV10, with Löwdin's projections of the states", "program": "our DFT code", "known_error": "In our tests on 61 crystals, our DFT code and VASP agreed within 0.05 eV on a centre and 1 point on a share nine times in ten, but another choice of orbitals often changes a share by 10 to 60% of itself, and typically moves a centre by 0.1 eV, or by 0.3 for an early metal's d and 0.7 for a metal's p."}, "notes": ["Our DFT code projects the states on free atoms' orbitals, made orthogonal by Löwdin's method, and our own script averages over energy, so counts and shares are approximate.", "A shell's centre is the mean energy of the middle 80% of its filled states, over all its element's atoms, and its marks are the means around their 10% and 90% points. Its count includes its share of the bonds, so a formally empty shell has one too.", "Energies are from the Fermi level, and states are counted down to −17 eV. A shell may have gaps between its marks, so its centre is a mean and needn't be a level. Weight in a distant band can pull a mark far out, and the centre too.", "Densities of states are of both spins, and are converged to about 5%, except beside narrow peaks and in dips. Those at the Fermi level are averaged over about 0.1 eV, so beside a steep edge they take in its tail.", "The rest of the states lies in shells that aren't named, such as most elements' outer s, or in no orbital, as between the atoms. Most metals' empty p shells aren't projected on, so their neighbours' counts and shares take in part of that weight.", "The empty d shell of Sr is projected on for the shares, and not for the counts.", "The d shell of Sr is wide enough to take in part of the neighbours' states, so its weight at the Fermi level can be too high.", "These states are calculated without spin–orbit coupling, which would split Sn 5p."], "caution": "The crystal's structure or ground state is in some doubt; see the notes after the results.", "structure": {"cell": {"a": 7.545, "b": 4.436, "c": 9.448, "beta": 107.2}, "sites": [["Sr", "2e", 0.1908, 0.25, 0.3956], ["Sr", "2e", 0.2323, 0.25, 0.9743], ["Ga", "2e", 0.5151, 0.25, 0.7381], ["Sn", "2e", 0.6882, 0.25, 0.3001], ["P", "2e", 0.8304, 0.25, 0.8244]], "relaxed_in": "r²SCAN+rVV10", "starting_structure": "a calculated one from the Open Quantum Materials Database"}, "values": {"filled_shells": {"Ga 4s": {"electrons_per_atom": 1.2, "centre_eV": -7.14, "lower_mark_eV": -10.4, "upper_mark_eV": -4.1}, "Ga 4p": {"electrons_per_atom": 2.3, "centre_eV": null, "lower_mark_eV": null, "upper_mark_eV": -1.2}, "Sn 5s": {"electrons_per_atom": 1.5, "centre_eV": -7.07, "lower_mark_eV": -8.5, "upper_mark_eV": -3.4}, "Sn 5p": {"electrons_per_atom": 3.5, "centre_eV": -1.74, "lower_mark_eV": -4.6, "upper_mark_eV": -0.8}, "P 3p": {"electrons_per_atom": 4.5, "centre_eV": -2.28, "lower_mark_eV": -4.3, "upper_mark_eV": -1.0}}, "states_at_the_fermi_level_per_eV_per_atom": 0.03, "mean_states_per_eV_per_atom_in_ranges_from_the_fermi_level": {"−1.5 to 0 eV": 0.54, "−0.3 to 0 eV": 0.02, "0 to 0.3 eV": 0.21, "0 to 1.5 eV": 0.31}, "shares_at_the_fermi_level_percent": {"Sr 4d": 42, "Ga 4p": 33, "P 3p": 10, "Sn 5p": 8, "Ga 4s": 1, "the rest": 5}, "states_at_the_fermi_level_per_eV_per_atom_of_its_element": {"Sr 4d": 0.032, "Ga 4s": 0.002, "Ga 4p": 0.05, "Sn 5s": 0.0, "Sn 5p": 0.012, "P 3p": 0.015}}, "ground_state": {"method": "r²SCAN+rVV10", "program": "our DFT code", "energy_above_hull_meV_per_atom": 22, "magnetic_order": "none"}, "notes_on_the_results": {"notes": ["Part of Ga 4p lies far down, among the s bands, which pull its lower mark down to −8.7 eV, and can pull its centre too, which comes out at −3.54 eV, so neither is given as a value.", "Within 1.5 eV of the Fermi level the density of states, per eV and atom and averaged over about 0.1 eV, is highest (1.28) at −1.25 eV. It stays above half of that from −1.43 to −0.78 eV. Within 1.5 eV of the Fermi level it is lowest (0.016) at −0.10 eV.", "The remaining notes are on the crystal's structure and ground state.", "The ground state's bands, in r²SCAN+rVV10, touch or overlap only slightly, and that functional can close a real gap."]}, "run_times": {"this_property": ["Our DFT code, r²SCAN+rVV10 single point with density of states, 2 runs (10 atoms, 160 k-points, 1,080-point k-mesh for the density of states): 44 to 54 s each on 16 vCPUs (AMD EPYC).", "Of these, the runs added for the analysis of the shells (methods run: r²SCAN+rVV10) used 14 vCPU-minutes.", "Of these, the runs added for the analysis of the Fermi level (methods run: r²SCAN+rVV10) used 12 vCPU-minutes.", "A calculation may also rest on runs that weren't added for it."]}}